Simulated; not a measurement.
{"formula": "Ca2Mg(PO4)2·2H2O", "space_group": "P-1", "property": "orbital make-up of the electronic states", "method": {"name": "r²SCAN, with Löwdin's projections of the states", "program": "our DFT code", "known_error": "In our tests on 61 crystals, our DFT code and VASP agreed within 0.05 eV on a centre and 1 point on a share nine times in ten, but another choice of orbitals often changes a share by 10 to 60% of itself, and typically moves a centre by 0.1 eV, or by 0.3 for an early metal's d and 0.7 for a metal's p."}, "notes": ["Our DFT code projects the states on free atoms' orbitals, made orthogonal by Löwdin's method, and our own script averages over energy, so counts and shares are approximate.", "A shell's centre is the mean energy of the middle 80% of its filled states, over all its element's atoms, and its marks are the means around their 10% and 90% points. Its count includes its share of the bonds, so a formally empty shell has one too.", "What a shell has below the lowest energy that is counted, as in the 2s bands of N, O and F, is left out, so its count can be short.", "Energies are from the valence-band top, and states are counted down to −12 eV. A shell may have gaps between its marks, so its centre is a mean and needn't be a level. Weight in a distant band can pull a mark far out, and the centre too.", "The shares of the highest filled and the lowest empty state are means over any states that are degenerate with them. Those within 0.3 eV can differ, since a flatter band nearby can outweigh that state.", "The empty d shell of Ca is projected on for the shares, and not for the counts.", "The d shell of Ca is wide enough to take in part of the neighbours' states, so its weight in the filled states can be too high.", "The remaining notes are on the crystal's structure and ground state.", "The gap in r²SCAN is typically 20 to 30% too narrow, by our tests."], "caution": "Some of these results are doubtful; see the notes after them.", "values": {"filled_shells": {"H 1s": {"electrons_per_atom": 0.4, "centre_eV": -7.37, "lower_mark_eV": -8.4, "upper_mark_eV": -4.4}, "P 3p": {"electrons_per_atom": 1.0, "centre_eV": -4.58, "lower_mark_eV": -5.6, "upper_mark_eV": -2.8}, "O 2p": {"electrons_per_atom": 5.1, "centre_eV": -2.65, "lower_mark_eV": -6.3, "upper_mark_eV": -0.4}}, "shares_within_0.3_eV_of_the_valence_band_top_percent": {"O 2p": 97, "Ca 3d": 1, "the rest": 1}, "shares_within_0.3_eV_of_the_conduction_band_bottom_percent": {"Ca 3d": 8, "H 1s": 6, "O 2p": 3, "the rest": 83}, "shares_of_the_highest_filled_state_percent": {"O 2p": 98, "Ca 3d": 1, "the rest": 1}, "shares_of_the_lowest_empty_state_percent": {"Ca 3d": 6, "H 1s": 6, "O 2p": 1, "the rest": 87}}, "structure": {"cell": {"a": 5.438, "b": 5.718, "c": 6.779, "alpha": 107.44, "beta": 97.22, "gamma": 108.65}, "sites": [["Ca", "2i", 0.3479, 0.6987, 0.2391], ["Mg", "1a", 0, 0, 0], ["H", "2i", 0.0803, 0.1698, 0.6831], ["H", "2i", 0.1457, 0.1231, 0.3974], ["P", "2i", 0.3359, 0.6658, 0.7559], ["O", "2i", 0.0686, 0.9497, 0.2779], ["O", "2i", 0.1063, 0.666, 0.8719], ["O", "2i", 0.2799, 0.3769, 0.6144], ["O", "2i", 0.3655, 0.8425, 0.6244], ["O", "2i", 0.4038, 0.2543, 0.0713]], "relaxed_in": "r²SCAN", "starting_structure": "a measured one from the Crystallography Open Database"}, "ground_state": {"method": "r²SCAN", "program": "our DFT code", "energy_above_hull_meV_per_atom": 0, "magnetic_order": "none"}, "notes_on_the_results": {"notes": ["The rest of the states lies in shells that aren't named, such as most elements' outer s, or in no orbital, as between the atoms. At the conduction-band bottom it is so large that the named shells are a poor description. Most metals' empty p shells aren't projected on, so their neighbours' counts and shares take in part of that weight."]}, "run_times": {"this_property": ["Our DFT code, r²SCAN single point with density of states, 2 runs (19 atoms, 100 k-points, 1,089-point k-mesh for the density of states): 36 to 37 s each on 16 vCPUs (AMD EPYC).", "Of these, the runs added for the analysis of the shells (methods run: r²SCAN) used 9.6 vCPU-minutes.", "Of these, the runs added for the analysis of the band edges (methods run: r²SCAN) used 9.9 vCPU-minutes.", "A calculation may also rest on runs that weren't added for it."]}}